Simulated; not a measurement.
{"formula": "Zr3Ni7P4", "space_group": "C2/m", "property": "band gap", "method": {"name": "HSE06, without phonons or spin–orbit coupling", "program": "dft", "known_error": "In our tests HSE06 closed several narrow gaps, of up to 0.3 eV, and an optical one of 0.75 eV. A zero can also be false where the real crystal has a lower symmetry."}, "structure": {"cell": {"a": 14, "b": 3.668, "c": 8.574, "beta": 125.61}, "sites": [["Zr", "2a", 0, 0, 0], ["Zr", "4i", 0.3201, 0, 0.3232], ["Ni", "2c", 0, 0, 0.5], ["Ni", "4i", 0.1664, 0, 0.4258], ["Ni", "4i", 0.3116, 0, 0.9786], ["Ni", "4i", 0.49, 0, 0.7094], ["P", "4i", 0.1095, 0, 0.8253], ["P", "4i", 0.3401, 0, 0.7384]], "relaxed_in": "r²SCAN", "starting_structure": "a guess, made by putting other elements into another crystal's structure, and relaxing or resizing it with learned potentials"}, "values": {"band_gap_eV": 0.0}, "ground_state": {"method": "r²SCAN", "program": "dft", "energy_above_hull_meV_per_atom": 0, "band_gap_eV": 0.0, "magnetic_order": "none"}, "run_times": {"this_property": ["HSE06 single point with band energies (14 atoms, 108 k-points, bands at 15 k-points): 69 s on 16 vCPUs (Intel Xeon)."]}}